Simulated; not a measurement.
{"film": "amorphous In–Ga–Zn oxide (In:Ga:Zn = 3:1:1)", "defect": "an oxygen vacancy", "method": "Plane-wave PAW DFT in VASP 6.6.1, with the potentials In_d, Ga_d_GW, Zn, O and H, at 450 eV, in a periodic amorphous cell of about 72 metal atoms, made self-consistent at the one k-point (¼, ¼, ¼). Each run begins with a rough one in PBEsol, which in a charged cell gives a BRMIX warning, as it starts from neutral atoms. Every run is a single point at a structure that r²SCAN relaxed in our DFT code, in a cell that a learned potential had quenched. A defect's structure is a minimum from a search about one site. It needn't be the lowest there, nor its charge the stable one. The cell has one defect for about 100 O, and a uniform background cancels any charge. Its O are matched to the perfect film's by the least movement, which also names any vacant site, and a distance from the defect is from the nearest of that site and its H. The O K edge is the absorption of X-rays by one O's 1s electron, in the dipole approximation, as the mean of three polarisations. The cell is made self-consistent, without spin, with a whole 1s electron or half of one taken from that O and from the cell, in the meta-GGA r²SCAN or LAK. With that density held, the empty levels are found at four special k-points. A line's energy is its level, plus the cost in total energy of the whole hole in the same functional, plus one constant for each method, which puts crystalline ZnO's highest peak at 537.6 eV, the median of seven published spectra, which span 1.1 eV. Lines are Gaussians, 1 eV wide at half height, and there are no vibrations or excitations of a second electron. Everything is for 528 to 548 eV. The edge is where the cross-section first reaches 0.25 Mb, the mean energy is weighted by it, and a peak is a maximum that stands out by 3% of the highest. An initial-state shift is the depth of r²SCAN's 1s level with no hole, less the mean in the perfect cell. For that, the levels of the half of the atoms that lie furthest from the defect are aligned with the perfect cell's. The O is the hydroxyl's, or at a vacancy the one within 4 Å whose level the vacancy changes most, up or down. It's compared with the O at the same site of the perfect film. A film's spectrum would be the mean over all its O. In, Ga and Zn count as bonded to O within 2.65, 2.35 and 2.5 Å, and to H within 2.45, 2.2 and 2.25, and H to O within 1.3.", "film's_making": "The film is modelled by 8 cubic, periodic and stoichiometric cells of 168 atoms, with no surface and no hydrogen of their own. A learned potential cooled each from a melt, at 10 K/ps from 1,900 to 700 K, at no pressure. r²SCAN relaxed the cells to zero pressure, though a cube keeps a shear stress of about 1 GPa, and aged them: it put a vacancy (neutral, and +2) or a proton at each O, or a hydride beside each metal atom, relaxed, undid that and relaxed again, and kept any form that was over 0.04 eV lower with no O–O or metal–metal bond. A wider search can still find lower ones. A sputtered or ALD film isn't made so, and its structure may differ.", "known_errors": "At three sites in r²SCAN with a whole hole, a 3×3×3 mesh in place of the four k-points changed the cross-section by 1% on average, and moved the edge and peaks by at most 0.1 eV, though a faint peak can come or go. No larger cell was tried, and no second code has repeated a spectrum.", "lab_check": "Six measured peaks of crystalline β-Ga₂O₃, In₂O₃ and Mg(OH)₂ were compared with our nearest ones. On the scale that we had fixed beforehand, from the highest peaks of ZnO and MgO, r²SCAN's with a whole hole were 1.0 eV off on average, or 30% of the peaks' spacing, which misses our bar of 15%. That matched different peaks of MgO, so after seeing the spectra we set the scale here on ZnO alone. On it the miss is 0.5 eV (15%) with a whole hole in either functional, which is no fresh test. Half a hole does as well on the oxides, but gives no separate first peak in the hydroxide. The heights weren't checked, and we found no measured spectrum of a film like these or of a defect.", "series": "O K edges: oxygen vacancies in amorphous In–Ga–Zn oxide (In:Ga:Zn = 3:1:1)", "cell": {"name": "cell 6, site 84", "atoms_with_no_defect": "In42 Ga14 Zn14 O98", "side_Å": 13.04, "film's_density_g/cm³": 6.27}, "charge": "0", "metals_about_the_vacant_site_in_the_perfect_film": "In4", "atoms_within_4_Å_of_the_defect_or_described_below,_by_their_numbers_in_this_cell,_xyz_in_Å": "the vacant site: 0.00 0.00 0.00; In 36: -0.12 -0.73 1.61; In 22: -1.62 1.23 -0.46; In 16: 1.77 1.35 -0.98; O 84: -1.23 0.10 -2.24; In 15: -0.13 -1.72 -1.91; O 97: 0.05 2.46 -1.44; O 165: 1.43 -0.06 -2.48; O 115: 1.33 -2.50 -0.68; O 105: 1.98 -0.85 2.37; O 134: -1.91 0.36 2.55; O 101: -1.81 -2.15 1.61; O 131: 2.83 1.69 0.65; O 98: -1.53 3.00 0.86; O 136: -3.52 0.32 -0.09; O 86: -2.08 -2.55 -1.36; O 78: 0.43 2.26 2.96; In 29: 0.02 1.30 -3.54; Ga 43: -0.22 3.91 -0.23", "about_this_form": ["In r²SCAN this form's highest filled level lies 0.3 to 0.7 eV under the conduction edge. "], "O": "atom 84", "is": "the most changed O within 4 Å", "neighbours_(and_how_many_O_each_metal_has)": "Zn at 1.99 Å (4 O), In at 2.15 Å (5 O), In at 2.15 Å (5 O), In at 2.17 Å (6 O)", "from_the_defect_Å": 2.56, "in_the_perfect_film": "Zn at 1.96 Å (4 O), In at 2.13 Å (6 O), In at 2.13 Å (6 O), In at 2.18 Å (6 O)", "moved_from_there_Å": 0.17, "initial-state_shift_in_r²SCAN_eV": 0.29, "of_which_the_change_from_the_perfect_film_eV": 0.37, "absorption_in_the_perfect_film": {"cross-section_in_Mb_at_every_0.5_eV_from_528_eV": {"r²SCAN, whole hole": "0.00 0.00 0.00 0.00 0.00 0.01 0.05 0.12 0.25 0.45 0.68 0.89 0.89 0.70 0.52 0.48 0.58 0.71 0.83 0.97 1.01 1.02 0.98 0.89 0.80 0.71 0.62 0.52 0.41 0.35 0.34 0.33 0.30 0.27 0.29 0.30 0.27 0.25 0.25 0.26 0.25", "r²SCAN, half a hole": "0.00 0.00 0.00 0.00 0.01 0.04 0.10 0.17 0.29 0.44 0.66 0.92 0.93 0.68 0.49 0.51 0.60 0.67 0.86 1.06 1.13 1.12 1.12 1.14 1.11 1.00 0.86 0.72 0.58 0.49 0.47 0.44 0.38 0.37 0.37 0.34 0.31 0.29 0.30 0.28 0.27", "LAK, whole hole": "0.00 0.00 0.00 0.00 0.00 0.01 0.05 0.13 0.25 0.42 0.63 0.83 0.86 0.70 0.54 0.49 0.57 0.70 0.82 0.93 0.97 0.96 0.92 0.85 0.79 0.70 0.60 0.49 0.41 0.35 0.33 0.33 0.30 0.27 0.28 0.29 0.27 0.25 0.25 0.25 0.24"}, "peaks_in_eV_(and_Mb)": {"r²SCAN, whole hole": "533.7 (0.92), 538.4 (1.02)", "r²SCAN, half a hole": "533.7 (0.96), 539.6 (1.14)", "LAK, whole hole": "533.8 (0.88), 538.1 (0.97)"}, "edge_eV": {"r²SCAN, whole hole": 532.0, "r²SCAN, half a hole": 531.84, "LAK, whole hole": 532.01}, "mean_energy_eV": {"r²SCAN, whole hole": 538.53, "r²SCAN, half a hole": 538.83, "LAK, whole hole": 538.55}}, "absorption_with_the_defect": {"cross-section_in_Mb_at_every_0.5_eV_from_528_eV": {"r²SCAN, whole hole": "0.00 0.00 0.00 0.00 0.00 0.02 0.10 0.27 0.50 0.63 0.66 0.63 0.61 0.65 0.67 0.63 0.67 0.76 0.85 0.98 1.00 0.89 0.76 0.71 0.66 0.61 0.58 0.50 0.39 0.33 0.32 0.32 0.30 0.29 0.30 0.32 0.30 0.28 0.27 0.27 0.26", "r²SCAN, half a hole": "0.00 0.00 0.00 0.00 0.03 0.09 0.21 0.42 0.55 0.59 0.66 0.70 0.70 0.66 0.60 0.63 0.70 0.78 0.99 1.17 1.18 1.05 0.95 0.91 0.87 0.84 0.77 0.62 0.49 0.44 0.41 0.39 0.37 0.37 0.39 0.37 0.33 0.31 0.31 0.29 0.29", "LAK, whole hole": "0.00 0.00 0.00 0.00 0.00 0.03 0.11 0.29 0.49 0.58 0.60 0.60 0.61 0.66 0.66 0.61 0.65 0.74 0.84 0.95 0.94 0.83 0.72 0.68 0.64 0.60 0.56 0.47 0.38 0.33 0.32 0.31 0.30 0.28 0.29 0.31 0.29 0.27 0.26 0.26 0.25"}, "peaks_in_eV_(and_Mb)": {"r²SCAN, whole hole": "532.9 (0.66), 534.8 (0.67), 537.8 (1.01), 545.5 (0.32)", "r²SCAN, half a hole": "533.8 (0.70), 537.7 (1.19)", "LAK, whole hole": "534.7 (0.68), 537.7 (0.97)"}, "edge_eV": {"r²SCAN, whole hole": 531.44, "r²SCAN, half a hole": 531.1, "LAK, whole hole": 531.41}, "mean_energy_eV": {"r²SCAN, whole hole": 538.38, "r²SCAN, half a hole": 538.53, "LAK, whole hole": 538.38}}, "change_from_the_perfect_film_eV": {"edge": {"r²SCAN, whole hole": -0.55, "r²SCAN, half a hole": -0.74, "LAK, whole hole": -0.61}, "mean energy": {"r²SCAN, whole hole": -0.15, "r²SCAN, half a hole": -0.31, "LAK, whole hole": -0.17}}, "run_times": ["r²SCAN ground state, with core levels and field gradients, in VASP, 2 runs (167 to 168 atoms): 829 to 889 s each on 16 vCPUs (AMD EPYC, Intel Xeon).", "r²SCAN single point with a core hole, and its absorption at that density, in VASP, 2 runs (167 to 168 atoms): 2,502 to 2,668 s each on 16 vCPUs (AMD EPYC).", "r²SCAN single point with half a core hole, and its absorption at that density, in VASP, 2 runs (167 to 168 atoms): 2,161 to 2,652 s each on 16 vCPUs (AMD EPYC).", "LAK single point with a core hole, and its absorption at that density, in VASP, 2 runs (167 to 168 atoms): 1,775 to 2,431 s each on 16 vCPUs (AMD EPYC, Intel Xeon).", "LAK ground state, with core levels and field gradients, in VASP, 2 runs (167 to 168 atoms): 546 to 1,070 s each on 16 vCPUs (AMD EPYC)."]}